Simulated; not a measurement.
{"material": "amorphous Si₆₁Mg₃₉ oxide", "nominal_atomic_percent": {"Mg": 14.94, "O": 61.69, "Si": 23.37}, "how_its_cells_were_made": "The learned potential PET-MAD-S 1.6 cooled 6 melts of about 100 atoms (starting temperature 3700 to 4300 K) at 81 to 95 K/ps, with its pressure corrected to DFT's, to 45% of their starting temperature, and then to 300 K in a few ps. VASP, in r²SCAN+rVV10 without spin, then relaxed each glass's atoms and volume at 0 K. Springs kept the hot anions from pairing. So fast a quench leaves more disorder than a real glass has, and the composition may really crystallise or unmix.", "cell": "Number 1 of 6. One cell's values scatter about the glass's.", "atoms_in_the_cell": {"Mg": 15, "O": 61, "Si": 23}, "structure": {"method": "A learned potential's quench, last relaxed in r²SCAN+rVV10 by our DFT code.", "cubic_cell_side_angstrom": 10.718, "positions_angstrom": {"Mg": [[1.38, 7.51, 5.44], [6.19, 6.74, 1.75], [10.18, 8.59, 7.58], [5.07, 0.25, 2.92], [4.14, 7.66, 3.52], [9.2, 1.9, 10.67], [10.38, 9.75, 0.8], [7.28, 7.86, 9.3], [5.2, 1.92, 0.26], [3.5, 4.7, 5.72], [5.4, 0.04, 7.81], [7.96, 1.13, 4.88], [8.11, 3.93, 1.61], [6.14, 4.45, 5.76], [7.37, 2.33, 7.76]], "O": [[10.27, 6.62, 1.2], [5.64, 3.17, 7.12], [0.63, 6.08, 9.58], [9.43, 3.88, 0.04], [7.12, 0.51, 3.17], [2.7, 2.76, 6.06], [4.84, 3.87, 4.42], [10.16, 4.58, 5.26], [1.66, 0.49, 5.31], [1.66, 10.33, 1.03], [6.07, 9.52, 9.17], [3.77, 9.44, 2.63], [1.66, 4.63, 7.53], [9.03, 1.61, 8.73], [4.0, 1.32, 4.31], [8.41, 3.63, 3.41], [1.09, 2.39, 1.15], [6.05, 0.01, 0.93], [5.72, 8.6, 6.53], [3.33, 1.35, 0.14], [4.09, 4.76, 8.0], [4.22, 6.44, 1.96], [0.66, 2.29, 7.71], [8.79, 6.35, 9.78], [4.02, 9.27, 0.07], [2.77, 3.23, 3.01], [0.5, 0.92, 9.95], [7.91, 3.1, 5.88], [9.84, 4.65, 8.11], [0.39, 6.9, 7.12], [0.43, 4.23, 2.91], [7.13, 0.01, 6.44], [7.41, 2.2, 0.93], [7.92, 8.35, 5.13], [2.17, 7.76, 1.22], [0.13, 6.72, 3.81], [5.05, 2.17, 2.23], [7.7, 5.59, 5.09], [9.77, 0.75, 5.16], [10.23, 8.53, 9.92], [3.43, 6.33, 10.13], [2.13, 4.96, 1.12], [0.01, 10.56, 7.5], [7.47, 4.19, 9.08], [6.04, 7.28, 3.64], [0.2, 9.01, 5.65], [3.83, 7.41, 7.84], [3.35, 7.99, 5.28], [5.86, 6.23, 9.23], [8.86, 0.21, 0.95], [10.18, 8.93, 2.48], [3.15, 2.58, 8.58], [6.82, 5.16, 0.8], [8.19, 8.5, 7.67], [5.09, 3.78, 10.03], [3.85, 0.37, 6.8], [8.41, 6.89, 2.93], [6.52, 8.16, 0.5], [5.62, 1.67, 8.97], [1.95, 5.51, 4.89], [4.99, 6.07, 5.92]], "Si": [[4.49, 7.54, 6.34], [0.54, 5.17, 4.22], [4.24, 2.77, 3.45], [5.64, 9.41, 10.7], [9.95, 7.4, 2.61], [0.47, 5.59, 8.01], [2.92, 9.23, 1.27], [3.08, 1.13, 5.68], [7.47, 0.7, 1.6], [1.81, 1.15, 0.33], [1.63, 3.69, 1.99], [2.04, 3.06, 7.54], [8.98, 4.71, 9.47], [7.49, 7.05, 4.28], [8.63, 4.16, 4.87], [7.3, 9.1, 6.45], [6.3, 4.84, 10.05], [10.25, 6.99, 10.36], [4.22, 6.16, 8.77], [2.98, 6.33, 0.95], [10.55, 1.15, 8.44], [0.21, 10.6, 5.73], [4.73, 3.08, 8.47]]}}, "density": {"method": "The volume that VASP's r²SCAN+rVV10 gave after the learned potential's quench.", "known_error": "It was 4% from the measured density (root mean square) in 45 oxide glasses and dense films.", "g_per_cm3": 2.68}, "thermal_conductivity": {"method": "Calculated by the harmonic theory of Allen and Feldman, in r²SCAN+rVV10 without spin, by our plane-wave PAW DFT code. That relaxed the cell's atoms again at its volume, to 0.003 eV/Å, and found its force constants by perturbation theory, at 500 eV and Γ. They were interpolated to 4×4×4 wavevectors, with the long-ranged forces of the Born charges. A mode's diffusivity sums its couplings to the others by the heat flux, and we gave that sum's delta function a Gaussian's standard deviation of 1.4 meV, which is four spacings of the lower half of the modes. The modes have Bose–Einstein statistics, and the structure is frozen at every temperature. Anharmonicity, the long free paths of sound waves, any electrons' heat and a film's interfaces are left out.", "known_error": "It usually reads low, and it failed its check on films. For about 55 bulk oxide glasses at room temperature, it gave a median 0.8 of the measured value, and 0.65 to 1.1 for eight in ten. About a quarter of those were measured as diffusivities, which we multiplied by our own heat capacities. For 19 oxide and nitride films the median was 0.8 too, but that range was 0.5 to 1.6, and it predicted the changes between one laboratory's films no better than assuming none. In–Zn and In–Ga–Zn oxides read 0.45 to 0.75, and no oxide of Hf or Zr could be checked. Other temperatures are nearly unchecked, and the cold values can be much lower still, as Si₃N₄'s was at 100 K.", "at_300_k_w_per_m_k": 1.03, "along_x_y_and_z_at_300_k_w_per_m_k": [1.04, 1.01, 1.03], "by_temperature_w_per_m_k": {"100 K": 0.478, "150 K": 0.695, "200 K": 0.845, "250 K": 0.951, "300 K": 1.03, "400 K": 1.13, "500 K": 1.19, "600 K": 1.23}}, "dielectric_response": {"method": "Perturbation theory in r²SCAN+rVV10 by our DFT code, on a shifted 2×2×2 mesh, with the ions' part from the harmonic modes at Γ. One soft mode can dominate that part in a cell.", "known_error": "These weren't themselves checked against measurements. In 356 oxide cells both constants were a median 2% above those of a method in VASP, whose static constant erred by about 25% against measured oxides. That one was 1.6 to 1.8 times too high for five of nine films with much La or Zr, and only 0.4 to 0.6 of the four highest measured constants, those of Nb₂O₅, SrTa₂O₆, LaLuO₃ and a bismuth borate.", "electronic_dielectric_constant": 2.48, "static_dielectric_constant": 6.14, "mean_born_charges_e": {"Mg": 2.03, "O": -1.68, "Si": 3.12}}, "run_times": ["r²SCAN+rVV10 relaxation, perturbation theory with a field and Allen–Feldman sums in our DFT code (99 atoms): 493 s on 16 vCPUs (AMD EPYC)."]}